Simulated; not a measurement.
{"formula": "Ba2ScIrO6", "space_group": "Fm-3m", "property": "magnetocrystalline anisotropy and orbital moments", "method": {"name": "r²SCAN with spin–orbit coupling, by second variation with a local stand-in for r²SCAN's exchange–correlation kernel in the spins' response", "program": "dft", "known_error": "On 20 ferromagnetic metals in our tests, given their measured structures and orders, it had the measured easy direction for 15 and the anisotropy constant within a factor of two for 10, but another order can reverse its sign."}, "notes": ["These values belong to the calculated collinear order, which may well not be the real one, and another order would have others.", "The finest k-mesh has 1,960 points, with 151 empty bands and a smearing of 0.1 eV.", "By its cubic symmetry the crystal has no anisotropy of second order.", "The remaining notes are on the crystal's structure and ground state.", "Without a U, r²SCAN can turn an insulating oxide or halide with moments into a metal.", "The magnetic orders were compared without spin–orbit coupling, which is strong on Ir, and can change which is lowest.", "r²SCAN can give a metal moments that are too large, or that the real one lacks, and can choose the wrong order."], "caution": "The crystal's structure or ground state is in some doubt; see the notes after the results.", "structure": {"cell": {"a": 8.145}, "sites": [["Ba", "8c", 0.25, 0.25, 0.25], ["Sc", "4a", 0, 0, 0], ["Ir", "4b", 0.5, 0.5, 0.5], ["O", "24e", 0.2577, 0, 0]], "relaxed_in": "r²SCAN", "starting_structure": "a guess, made by putting other elements into a known structure and scaling its cell"}, "values": {"anisotropy_constant_MJ_per_m3": null}, "ground_state": {"method": "r²SCAN", "program": "dft", "energy_above_hull_meV_per_atom": 0, "magnetic_order": "ferromagnetic"}, "notes_on_the_results": {"notes": ["The cell in which it was calculated lacks the crystal's cubic symmetry, so the constant below is only that cell's error, and isn't given as a value.", "None of the figures below is given as a value, since it is an oxide or a halide that comes out as a metal, which is often false and then spoils the anisotropy.", "Spin–orbit coupling is added to the collinear state by second variation. In r²SCAN the spin moments within atomic spheres are Ir 0.82, O 0.13 μB. The net spin moment gives μ₀M = 0.17 T.", "The spins come out lying in the plane at right angles to c. Along c they cost 2.55 meV per magnetic atom more, so K = −3.03 MJ/m³, to within about 0.65 from the k-points and their smearing. Within the plane, [110] is easier than a by 2.53 meV per magnetic atom.", "Orbital moments within atomic spheres, in second variation, with the spins along c and then along [110], and positive where parallel to the atom's spin: Sc −0.006 and −0.006; Ir 0.181 and 0.196; O 0.017 and 0.016 μB.", "The remaining notes are on the crystal's structure and ground state.", "The crystal's relaxation began in space group P2_1/c with 20 atoms in the primitive cell, and ended within 0.03 Å of the higher symmetry of space group Fm-3m.", "The Ir ions lie on a symmetry axis and, by a rough count from the net moment, may have their d level partly filled. Uniform strains that split it led to no clearly lower state, but no run started from a Jahn–Teller distortion that alternates from ion to ion. So r²SCAN could have missed a gap that needs such a distortion, or an order of the orbitals or charges.", "By the formula's charges, its Ir has four 5d electrons, and in an octahedron spin–orbit coupling usually leaves such an ion with no moment (J = 0). So the real crystal may well have no moments on Ir, and no order of them. In our tests K₂OsBr₆ and Ba₂YIrO₆ kept their moments even with the coupling, though both are really non-magnetic (Warzanowski et al., doi:10.1103/PhysRevB.108.125120, 2023; and Hammerath et al., arXiv:1707.06027, 2017)."]}, "run_times": {"this_property": ["r²SCAN single point with force-theorem magnetic anisotropy, 2 runs (20 atoms, 245 k-points, spin-polarised): 41 s and 8.2 min (1,960-point k-mesh for the non-self-consistent bands) on 16 vCPUs (AMD EPYC).", "pymatgen, Ewald sums of magnetic dipoles: 1 s on 4 vCPUs (AMD EPYC).", "Together these used 2.4 vCPU-hours."]}}